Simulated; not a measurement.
{"formula": "BaRuO4", "space_group": "P2_1/c", "property": "surface energy and band edges", "of": {"face": "(0 0 1)", "termination": "half a plane of O, with Ba at 0.20 Å beneath it as cut"}, "method": {"name": "r²SCAN on a slab, with HSE06 for the band edges that are marked so", "program": "dft", "known_error": "Magnets with a gap are untested, and on ten faces of other crystals ionisation energies were on average 0.8 eV too low in r²SCAN and 0.4 eV off in HSE06, and up to 1.7 and 1.1 too low."}, "notes": ["The slab was started in the crystal's magnetic order, and no other was tried at the face.", "The band edges are the crystal's own, and leave out the face's states in the gap.", "The moments are sizes, for each element's outermost atoms, however deep those lie. Each is within a sphere whose radius is about 0.4 of its atom's shortest bond, so a change in that bond at the face changes the value by that alone.", "The cut leaves half of one plane on each side, and a face that ends in a whole plane can have very different values.", "The cut breaks 14.1 Ba–O (2.73 to 2.84 Å) and 3.5 Ru–O (1.76 Å) bonds per nm², besides 3.5 Ba–O (3.39 Å) contacts, for the two new faces together.", "The slab's atoms weren't shaken in DFT, so any distortion that orders the orbitals at the face may have been missed. In our tests with a U on six faces whose ions have a choice of orbitals, shaking lowered two surface energies, by 12 and 23%.", "The slab is bare and stoichiometric. A learned potential (PET-OMat) chose its cut and starting positions, from which r²SCAN relaxed it, with its middle held. A reconstruction may have been missed.", "The remaining notes are on the crystal's structure and ground state.", "r²SCAN can choose the wrong magnetic order, or give one to a crystal that really has none."], "caution": "Some of these results are doubtful; see the notes after them.", "structure": {"cell": {"a": 7.259, "b": 7.825, "c": 9.084, "beta": 126.69}, "sites": [["Ba", "4e", 0.1707, 0.1571, 0.2771], ["Ru", "4e", 0.3103, 0.6698, 0.1965], ["O", "4e", 0.1079, 0.6602, 0.6124], ["O", "4e", 0.1976, 0.5028, 0.251], ["O", "4e", 0.3222, 0.621, 0.0111], ["O", "4e", 0.4034, 0.2264, 0.1272]], "relaxed_in": "r²SCAN", "starting_structure": "a calculated one from the Alexandria database", "slab": {"atoms": 144, "thickness_A": 21.9, "surface_cell": {"a": 7.83, "b": 14.52, "gamma": 90.0}}}, "values": {"surface_energy_J_per_m2": 0.47, "ionisation_energy_eV": 5.48, "electron_affinity_eV": 4.29, "ionisation_energy_hse06_eV": 6.54, "electron_affinity_hse06_eV": 4.04, "gap_at_face_eV": 0.57, "filled_surface_states_above_valence_top_eV": 0.5, "empty_surface_states_below_conduction_bottom_eV": 0.11, "tensile_surface_stress_averaged_over_directions_N_per_m": 0.5, "outer_atoms_move_out_from_slab_middle_A": {"O": 0.82}, "moment_within_spheres_of_topmost_atoms_μB": {"Ru": 0.79}, "their_moment_within_spheres_in_the_crystal_μB": {"Ru": 0.79}}, "ground_state": {"method": "r²SCAN", "program": "dft", "energy_above_hull_meV_per_atom": 2, "magnetic_order": "antiferromagnetic"}, "notes_on_the_results": {"notes": ["Relaxing forms new Ru–O bonds of 1.79 Å in place of severed ones.", "It moves O atoms by up to 2.7 Å, so the values are of a face that has rearranged, and may no longer end as it was cut.", "Another cut of this face, which the learned potential puts about as low or lower, wasn't calculated to the end or failed a check.", "The remaining notes are on the crystal's structure and ground state.", "Without a U, the gap in r²SCAN of a compound with moments on an open d shell can be several times too narrow.", "The ground state leaves out spin–orbit coupling, which is strong on Ru, and can change or remove the moments, and with them the order and any gap."]}, "run_times": {"this_property": ["The learned potential PET-OMat, first guess at the structure, which DFT may not use (48 atoms): 15 s on 4 vCPUs (AMD EPYC).", "The learned potential PET-OMat, screening and relaxations of candidate slabs, 4 runs: from 4.0 min (at most 96 atoms, 1 face) to 15 min (at most 200 atoms, 9 faces) on 16 vCPUs, summing to 36 min.", "r²SCAN relaxation in a fixed cell, 7 runs (spin-polarised, cell with vacuum): from 2.5 min (96 atoms, 4 k-points, 5 steps) to 8.5 min (144 atoms, 6 k-points, 5 steps) on 16 vCPUs (AMD EPYC), summing to 38 min.", "r²SCAN single point, 14 runs (spin-polarised): from 24 s (48 atoms, 20 k-points) to 7.0 min (144 atoms, 8 k-points, cell with vacuum) on 16 vCPUs (AMD EPYC), summing to 33 min.", "r²SCAN single point with band energies, 4 runs (spin-polarised): from 42 s (48 atoms, 12 k-points, bands at 1 k-point) to 14 min (144 atoms, 8 k-points, bands at 14 k-points, cell with vacuum) on 16 vCPUs, summing to 29 min.", "HSE06 single point with band energies (48 atoms, 12 k-points, bands at 2 k-points, spin-polarised): 1.8 min on 32 vCPUs (AMD EPYC).", "HSE06 single point, 3 runs (96 atoms, spin-polarised, cell with vacuum): from 53 min (2 k-points) to 6.1 h (6 k-points) on 32 vCPUs, summing to 9.9 h.", "Together these used 355 vCPU-hours.", "These runs were for 4 cuts of its faces together."]}}